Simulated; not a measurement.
{"title": "Diffusion of Na through hexagonal MoC, by Mo vacancies", "series": ["Guests in hexagonal MoC, on the Mo site", "Na in conducting carbides, on a metal's site"], "method": "Plane-wave PAW DFT in our DFT code, in a neutral periodic cell of the ideal crystal, of fixed size, at 0 K, with no zero-point energy or spin–orbit coupling. The learned potential PET-OMat-S 1.0 proposed starting structures, and gives none of the values. r²SCAN relaxed them with quicker settings: a 2×2×2 k-mesh, a smearing of 0.2 eV, coarser grids, larger cores for a host's late metals, and plane waves that fade out around 390 eV. r²SCAN's energies are single points at those structures, on a 6×6×6 mesh (interpolated from a coarser one) with that cutoff at 450 eV and a search for lower electronic and magnetic states, and are extrapolated from a smearing of 0.1 eV to none. PBEsol, RPBE and optB86b-vdW gave single points on the coarse mesh, with spin only where r²SCAN has moments and with those structures stretched to each one's own lattice, and take r²SCAN's correction for the mesh.", "search": "The potential found 26 forms and tried 122 paths between them. r²SCAN then made 17 relaxations, screened the saddles that could matter by single points, and made 9 climbing-image elastic bands, from bent starts. No saddle's vibrations were calculated. The search allows one vacancy, within 5.1 Å of the guest, and at most one host atom on a wrong site, so it leaves out clusters of vacancies. This is diffusion through the perfect lattice, while in a real film grain boundaries are often much faster.", "definitions": "The migration barrier is the highest saddle of the lowest path found on which the guest can travel without end, over the defect's lowest form. The pair has to travel as a whole, so the vacancy must also get round the guest, or leave it and come back. A binding energy is positive where the two attract. The activation energies are the highest saddle over the lone guest on its site, with and without the cost of making the vacancy, and hold at low temperature while few guests are paired. But where a vacancy costs less than the binding energy, most guests on these sites are paired in equilibrium, so the one with equilibrium vacancies counts from the pair, and equals the migration barrier. Clusters aren't allowed for. A guest that prefers another sort of site has to pay that difference too. A removed host atom goes to a reservoir at either of two limits. Each is where the host meets that pure element (body-centred cubic Mo; diamond) or, if that comes first, where the other element's vacancies cost nothing. Each method has its own limits, which are named as in r²SCAN. These are outer bounds, which ignore antisites, the host's other compounds and any that the guest would form. A relaxation volume is by how much the defect would swell the crystal at a fixed shape (which the bulk modulus also assumes), and directions are on the conventional cell's three axes.", "known_errors": "Against measurements, the main method's activation energies with equilibrium vacancies, taken at a pure element's chemical potential or midway between the two and not at these records' narrower limits, were 51% off on average (2.25 eV, and at worst 101% too high, for Mo in MoSi₂) for 10 cases in TiC, ZrC, NbC, NiAl, MoSi₂, TiSi₂, CoSi₂ and TiN, and 9 were too high. That misses our mark for the values. The other functionals erred alike. The cell's size and the search's limits explain a part. The rest, which wasn't tested, is probably that real samples are off stoichiometry, and diffuse by clusters of defects or along boundaries. So diffusion in a real film may be many decades faster. The barrier wasn't checked apart from the other terms. In tests, a final mesh 1.6 times as dense moved 9 barriers by 0.01 eV on average (0.4% of their size, and 0.03 eV at most), and 21 vacancies' formation energies by 0.03 eV on average (1.4% of their size, and 0.13 eV at most). Cells of twice the size moved 14 barriers by 0.09 eV on average (3.0% of their size, and 0.39 eV at most), and 12 vacancies' formation energies by 0.07 eV on average (2.3% of their size, and 0.29 eV at most). VASP in our DFT code's place moved 7 barriers by 0.01 eV on average (0.3% of their size, and 0.02 eV at most), and 4 vacancies' formation energies by 0.01 eV on average (0.3% of their size, and 0.02 eV at most). The search can miss a lower path or form. Of 53 routes that a test searched again, twice as hard and with other potentials, 4 ended with a saddle or a resting form over 0.1 eV lower, and 2 with one that much higher, by up to 23% of the barrier. Binding energies are less sure in proportion. The denser mesh moved 7 of them by 0.03 eV on average (9% of their size, and 0.06 eV at most), and the larger cells moved 10 by 0.04 eV (10%, and 0.14 eV at most).", "doubts": ["Some of these results are doubtful; see the notes after them."], "host": {"name": "hexagonal MoC", "structure": "WC type", "space_group": "P-6m2 (187)", "r²SCAN lattice constants, Å": [2.912, 2.912, 2.817], "r²SCAN bulk modulus, GPa": 365, "supercell": "128 sites, at least 11.27 Å from their images", "formation energy, eV per atom": {"r²SCAN": -0.21, "PBEsol": -0.23, "RPBE": -0.18, "optB86b-vdW": -0.23}, "r²SCAN mean Bader charges, e": {"Mo": 1.34, "C": -1.34}, "r²SCAN chemical potentials, in eV from the pure elements'": {"Mo-rich": {"Mo": 0.0, "C": -0.43}, "C-rich": {"Mo": -0.43, "C": 0.0}}}, "values": {"migration barrier, eV": {"r²SCAN": 3.39, "PBEsol": 3.8, "RPBE": 3.47, "optB86b-vdW": 3.42}, "vacancy's formation energy, eV": {"against pure Mo": {"r²SCAN": 5.99, "PBEsol": 6.28, "RPBE": 5.59, "optB86b-vdW": 6.09}, "Mo-rich": {"r²SCAN": 5.99, "PBEsol": 6.28, "RPBE": 5.59, "optB86b-vdW": 6.09}, "C-rich": {"r²SCAN": 5.56, "PBEsol": 5.83, "RPBE": 5.22, "optB86b-vdW": 5.64}}, "activation energy with equilibrium vacancies, eV": {"Mo-rich": {"r²SCAN": 8.32, "PBEsol": 8.68, "RPBE": 7.9, "optB86b-vdW": 8.41}, "C-rich": {"r²SCAN": 7.89, "PBEsol": 8.23, "RPBE": 7.53, "optB86b-vdW": 7.96}}, "binding energy of the lowest pair, eV": {"r²SCAN": 1.06, "PBEsol": 1.4, "RPBE": 1.16, "optB86b-vdW": 1.1}, "activation energy at a fixed concentration of vacancies, eV": {"r²SCAN": 2.33, "PBEsol": 2.4, "RPBE": 2.31, "optB86b-vdW": 2.33}, "r²SCAN binding energy of a pair 5.04 Å apart, partly with the quicker settings, eV": 0.13, "the path's highest hop that moves the guest": {"in which": "the guest moves 2.63 Å", "its top over the lowest pair, eV": {"r²SCAN": 1.22, "PBEsol": 1.66, "RPBE": 1.38, "optB86b-vdW": 1.36}}, "directions": "That barrier is for travel within the (0 0 1) plane or any equivalent. A vacancy that goes further than 5.1 Å from the guest wasn't tried, and might open more directions at that barrier.", "migration barrier in all three dimensions (an upper bound), eV": {"r²SCAN": 3.76, "PBEsol": 4.23, "RPBE": 3.69, "optB86b-vdW": 3.85}, "agreement": "r²SCAN, PBEsol, RPBE and optB86b-vdW put the migration barrier from 3.39 to 3.80 eV, a spread of 12% of r²SCAN's value."}, "rates": {"about": "Each is log₁₀ of a rate in s⁻¹, as ν exp(−E/kT) with that functional's energy. ν is 4.1 THz, the frequency in a sine-shaped well of the limiting hop's r²SCAN height, length and mass. That leaves out the entropy and the number of equivalent hops, which can add two or more decades, and an error of 0.1 eV is 0.75 decades at 400 °C.", "one pair's passages over the highest saddle": {"100 °C": {"r²SCAN": -33.1, "PBEsol": -38.8, "RPBE": -34.3, "optB86b-vdW": -33.6}, "400 °C": {"r²SCAN": -12.7, "PBEsol": -15.9, "RPBE": -13.4, "optB86b-vdW": -13.0}, "800 °C": {"r²SCAN": -3.3, "PBEsol": -5.3, "RPBE": -3.7, "optB86b-vdW": -3.5}}}, "the lowest form, in r²SCAN": {"form": "The guest is on a site of Mo, 0.48 Å from its centre. Empty or shared sites: C (1.9 Å from the guest), C (1.9 Å from the guest), Mo (2.4 Å from the guest). An atom of C (2.7 Å from the guest) lies off the sites, 1.5 Å from an atom of C. An atom of C (3.1 Å from the guest) lies off the sites, 1.52 Å from an atom of C.", "guest's nearest atoms' distances, Å": {"C": [2.4, 2.43, 2.58, 2.58, 2.72], "Mo": [2.66, 2.8, 2.85, 2.85, 3.07]}, "guest's Bader charge, e": 0.78, "guest's Bader volume, Å³": 7.2, "guest's moment, μB": 0.0, "relaxation volume, Å³": -1.7, "atoms around the guest (x y z from it, Å)": "C -1.82 -0.53 -1.47; C -1.85 -0.53 1.48; C -0.30 2.10 -1.48; C -0.32 2.10 1.47; Mo 2.65 0.26 0.00; C 1.85 -1.94 0.47; Mo -1.77 -2.17 0.03; Mo -0.36 0.40 2.80; Mo -0.33 0.38 -2.81; Mo 1.13 2.85 0.00; C 1.27 -2.80 -0.65; Mo -3.21 0.34 0.00; C -0.11 -2.96 -1.30; Mo -1.75 2.88 -0.01; C -0.42 -3.04 1.50"}, "the highest saddle, in r²SCAN": {"on a hop in which": "an atom of Mo moves 2.92 Å", "that atom's nearest atoms' distances, Å": {"C": [2.0, 2.02, 2.22, 2.26], "Na": [2.48]}, "guest's nearest atoms' distances, Å": {"C": [2.22, 2.22, 2.34, 2.34, 2.43, 2.44], "Mo": [2.48, 2.74, 2.78, 2.78, 2.79, 2.82]}, "guest's Bader charge, e": 0.76, "guest's Bader volume, Å³": 5.8, "guest's moment, μB": 0.0, "relaxation volume, Å³": 1.1, "atoms around the guest (x y z from it, Å)": "C 0.06 1.63 1.50; C 0.06 1.63 -1.50; C -1.43 -1.10 -1.49; C -1.44 -1.08 1.49; C 1.58 -1.11 1.47; C 1.58 -1.12 -1.49; Mo 0.53 -2.42 -0.03; Mo -1.40 2.35 0.00; Mo 0.05 -0.22 2.77; Mo 1.51 2.34 0.00; Mo 0.05 -0.23 -2.78; Mo -2.81 -0.28 0.00; Mo 2.93 -0.28 0.00; C -2.85 1.44 -1.39; C -2.85 1.44 1.39"}, "path": {"about": "Energies here are r²SCAN's with the quicker settings, over form A, which is the lowest with the final ones. These hops can be repeated without end, and each round advances the guest by 2.52 Å along [1 -1 0] on average.", "forms": {"A": {"energy, eV": 0.0, "form": "The guest is on a site of Mo, 0.48 Å from its centre. Empty or shared sites: C (1.9 Å from the guest), C (1.9 Å from the guest), Mo (2.4 Å from the guest). An atom of C (2.7 Å from the guest) lies off the sites, 1.5 Å from an atom of C. An atom of C (3.1 Å from the guest) lies off the sites, 1.52 Å from an atom of C."}, "B": {"energy, eV": 0.88, "form": "The guest is on a site of Mo, 0.41 Å from its centre. Empty or shared sites: C (1.8 Å from the guest), Mo (2.5 Å from the guest). An atom of C (3.0 Å from the guest) lies off the sites, 1.44 Å from an atom of C."}, "C": {"energy, eV": 0.6, "form": "The guest is on a site of Mo, 0.14 Å from its centre. Empty site: Mo (2.8 Å from the guest)."}}, "hops": [{"from": "A", "to": "B", "in which": "an atom of C moves 1.89 Å and an atom of C moves 1.76 Å", "top, eV": 2.42}, {"from": "B", "to": "C", "in which": "an atom of C moves 1.52 Å", "top, eV": 1.51}, {"from": "C", "to": "C", "in which": "an atom of Mo moves 2.92 Å", "top, eV": 3.4}, {"from": "C", "to": "C", "in which": "an atom of Mo moves 2.79 Å", "top, eV": 2.9}, {"from": "C", "to": "C", "in which": "the guest moves 2.63 Å", "top, eV": 1.19}, {"from": "C", "to": "B", "in which": "an atom of C moves 1.52 Å", "top, eV": 1.51}, {"from": "B", "to": "A", "in which": "an atom of C moves 1.89 Å and an atom of C moves 1.76 Å", "top, eV": 2.42}]}, "notes_on_the_results": {"doubts": ["The host's atoms are arranged otherwise in the lowest pair than round the lone vacancy. The other methods take r²SCAN's choice for each, which may itself make their binding energies differ."]}, "run_times": ["r²SCAN relaxation of the perfect supercell, in our DFT code (128 atoms): 54 s on 16 vCPUs (AMD EPYC).", "r²SCAN single points at the full cutoff, on the fine mesh with a search for lower electronic states, and on the coarse mesh, in our DFT code, 2 runs (127 to 128 atoms): 450 to 935 s each on 16 vCPUs (AMD EPYC, Intel Xeon).", "single points in PBEsol, RPBE, optB86b-vdW, in our DFT code, 2 runs (127 to 128 atoms): 96 to 112 s each on 8 vCPUs (AMD EPYC).", "relaxations of a reference crystal or molecule in each functional, in our DFT code, 8 runs (1 to 8 atoms): 5 to 15 s each on 8 vCPUs (AMD EPYC).", "a search for forms and paths with the learned potential PET-OMat-S 1.0, which only proposes structures (127 atoms): 1,382 s on 8 vCPUs (AMD EPYC).", "a stretch of the search for the lowest path, which is many r²SCAN relaxations and elastic bands, in our DFT code (127 atoms): 223 s on one H100.", "r²SCAN single points at the full cutoff, on the fine mesh with a search for lower electronic states, and on the coarse mesh, in our DFT code, 7 runs (127 to 128 atoms): 33 to 45 s each on one H100.", "single points in PBEsol, RPBE, optB86b-vdW, in our DFT code, 2 runs (127 to 128 atoms): 16 to 39 s each on one H100.", "a search for single sites' forms with the learned potential PET-OMat-S 1.0, which only proposes structures, 2 runs (127 to 128 atoms): 57 to 419 s each on 4 vCPUs (AMD EPYC).", "r²SCAN relaxations of one site, in our DFT code, 2 runs (127 to 128 atoms): 83 to 503 s each on 8 vCPUs (AMD EPYC, AMD EPYC 9755)."]}